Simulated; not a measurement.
{"film": "Ni2Al3", "face": "Ni₂Al₃(10-11)", "precursor": "Ni(iPr-amd)2", "co_reactants": ["AlCl3", "H2"], "abbreviations": {"HiPr-amd": "N,N'-diisopropylacetamidine, C8H18N2", "iPr-amd": "N,N'-diisopropylacetamidinate, C8H17N2"}, "about": "A calculated cycle of thermal atomic layer deposition (ALD), in growth on one face of the film itself, so it says nothing of nucleation on another material. Its values are calculated, and use a measurement only where they say so. The precursor and the process may never have been tried, and volatility wasn't calculated. * marks an adsorbed species, (g) a gas and (s) a solid. Formulas show which atoms are joined, and no multiple bonds.", "caveat": "In rev-vdW-DF2's tests of this slab with Cl, CO and an adatom, a finer k-mesh than the energies' moved an energy of adsorption by up to 0.01 eV (0.9%), a wider cell (where the site was the same) by 0.01 eV (0.9%), and more held layers by 0.04 eV (2.9%), where the percentages are of those energies' mean size.", "series": ["Thermal ALD on Ni₂Al₃(10-11) with AlCl3 and then H2, in which the metal's precursor changes", "Thermal ALD on Ni₂Al₃(10-11) from Ni(iPr-amd)2, in which the co-reactant changes", "Thermal ALD from Ni(iPr-amd)2 and AlCl3 and then H2, in which the film or its face changes"], "conditions": "Ni(iPr-amd)2 at 10 Pa for 2 s, then AlCl3 at 100 Pa for 10 s, then H2 at 100 Pa for 10 s, each followed by 5 s in vacuum. Single AlCl3 units are in equilibrium with larger molecules, which are taken to land as such units with no barrier.", "method": {"slab": "The slab was cut from the crystal at rev-vdW-DF2's lattice (a = 4.023, c = 4.895 Å), and is 8.5 Å thick, with its lowest 56% of atoms held and Al outermost. In rev-vdW-DF2 it had the lowest surface energy of 27 endings of 9 low-index faces that aren't polar, each in its smallest cell, at chemical potentials midway between those of the film's equilibria with its two neighbouring solids.", "dft": "Plane-wave PAW DFT in our DFT code. Each adsorbed fragment and each step was calculated alone on a slab about 11 to 14 Å wide. Learned potentials proposed poses and paths, and rev-vdW-DF2 gave the structures and the adsorbates' harmonic vibrations. r²SCAN+rVV10, optB88-vdW and RPBE are single points on those. optB88-vdW is close kin to rev-vdW-DF2, so their agreement shows little. RPBE has no dispersion, and can leave a molecule unbound on those structures, which acts as a false barrier to its landing, so its kinetics means little for bulky precursors.", "network": "The steps were listed by rule: the loss of each ligand, the scissions of small fragments, chosen transfers of H and of ligands, and the ways to volatile products. A step outside that list may be faster. A metal complex or silane that any of our cycles doses is taken only in the pose in which it lands, even where a step makes it on the face. Some have a form that is lower by 0.2 to about 2 eV, so such a step can be far too slow. A larger ligand breaks down only by the one or two routes that a rough search with the learned potential PET-MAD found easiest, and takes H in one order. That choice matters: for one Ru precursor, adding other cycles' carbon fragments cut the growth 7 to 600 times, and the precursor's own deposition thousands of times. The co-reactant by itself runs on all this cycle's steps, which depend on the precursor's ligands, so its own deposit, and whether growth counts as self-limited, can differ greatly between cycles on one face.", "rates": "Harmonic transition-state theory, on the adsorbates' own modes less a saddle's lowest, with those under 50 cm⁻¹ raised to that, and ideal gases with their full entropy. There's no tunnelling, and equivalent paths count once. Diffusion and a molecule's landing in its adsorbed state are assumed to have no barrier. An atom joins or leaves a solid, with no barrier, as a bare adatom. On a flat face a lone one usually lies well above the solid, so the last ligand may leave more easily at a real step or island. A metal atom can also do so with one of the face's O, as at a kink, and in a further run with one halogen. Either can give etching, which may or may not be real. Where DFT's layers of a compound film's own elements, or of Al or Zn, gather into islands, atoms also pass straight between those and the solids, which can speed etching as well as growth, though a step's values are a lone adatom's. Other atoms first have to leave theirs.", "simulation": "Our own mean-field rate equations, with 15 sites a nm² and nothing fitted to measurements, ran from the clean face for up to 100 cycles. Residues can go on building up for thousands, so even a growth that isn't marked as still changing may later fall, or stop. By-products never return, one with a metal, Si or B but no C or H leaves no faster than its vapour pressure in that functional allows (where it isn't also a reactant, and the calculated solids and 100 Pa of O2 can make it up; RPBE's is often many powers of ten above the others', and can give false etching), and the face keeps its structure. In a cycle, residues stay on top and block the face, and a solid that their chemical potentials favour is only noted. The precursor was also run by itself, on the steps that all its cycles on this face share, and once more with its metal's carbides, nitrides, oxides and phosphides free to grow and one atomic layer of the film within reach. Any carbon of its own can also become graphite, with no barrier, in a third such run, and in no other. In those three its own O, and its N except on a nitride, are crowded as its other fragments are. No other solid has a surface of its own, so the model can miss the growth of an oxide that ends a real window. The cycles ended sooner only where they repeated exactly, or were very slow to integrate. Any others are marked as still changing if their deposit varied by over 5% plus 0.005 atoms a nm² in the last 30, unless they swing. A swing's mean can depend on the time steps. The metal and each calculated compound of the film's two elements can grow, with no barrier to nucleation or to mixing, though a bare metal atom reaches a compound only through its pure solid, and one atomic layer of the earlier film can react in each cycle, or in the whole of a reactant's run by itself. Many windows rest on that depth. Bare foreign adatoms that are under 1e-20 a site name no solid, unless the face also holds islands of them, or bare carbon chains.", "crowding": "A fragment's binding weakens as in DFT's layers of it, or of one with the same two or more atoms other than H, and steeply beyond the densest, which a small cell can make too sharp for a large ligand. Any other, and NH3, is raised by the layer's spreading pressure times its van der Waals footprint, and if it's volatile by at most its binding. Any attraction in DFT's layers is left out, unless single atoms gather into islands. A gas with a calculated vapour pressure counts as volatile above 1e-4 Pa, a sharp switch that can itself start or stop the growth. Only this cycle's own layers lend their curves, so another cycle on this face may crowd the same fragment differently. A molecule that may lie on top of the layer takes almost no room, so one that evaporates slowly can pile up past a layer. A metal complex's saddle is raised as its reactants are, and any other by the mean of its two sides. There are no hydrogen bonds between unlike species, so NH3 and H2O are hindered too much. In 5678 of our rev-vdW-DF2 calculations of a fragment or a saddle in a layer of another, made after this rule was chosen, the mean rise was 0.52 eV, and 0.80 eV by this rule, whose mean error was 0.50 eV (77% of the rises' mean size). 40% of those layers were of O, CO, Cl or F, and 75% on pure metals. A full layer can jam, since a step's products need their whole size in it, which can give a false lack of growth. Growth can be very sensitive to those sizes: making one residue 7% smaller cut one cycle's a hundredfold, and giving fragments that differ only in H their own sizes, in place of one, moved some onsets by over 200 K, in several functionals alike. The model also assumes that H crowds only H, that bare metal atoms crowd only each other, that a co-reactant's own O, N, halogen, Si, B, Al or Zn species crowd only each other (but for O beside a halide or oxide precursor), and that all the rest crowd each other. In DFT's layers those groups do crowd each other. The assumption stands in for a real layer's defects and for reactions on top of it, so the groups' amounts can add up to more than a real face holds. One further run has a single group. Where a layer was calculated in two cells, and its lone fragment binds more strongly in the wider one than in the narrower, that gain is left out, as is any smaller repulsion."}, "checks_against_measurements": ["This model missed our pass mark against published processes (70% of each outcome right, and temperatures within 50 K, better than guessing their median and 75% in order). So did an earlier version, whose cases guided its changes. It ran at its own doses, on flat faces, and is fitted to no case, but wasn't built blind to any. Growth counted, self-limited or not, at any temperature that the paper tried, unless one foreign solid stayed favoured. The figures are rev-vdW-DF2's. Its new cases are too few for a pass. Of 6 processes that grew the metal, it grew it in 3, but all of those are just old cases with one more dose. In 6 that grew an oxide or a nitride, it grew no metal, but nothing else either. For 7 precursors, its temperatures of decomposition were a mean 219 K from the published ones (42% of the absolute temperature; +162 K with its sign), or 120 K (23%; +40 K) if their carbon can become graphite, against 85 K for guessing their median. Many of the published ones are only upper bounds, and one is disputed. On the old cases, which are no test of the changes, it grew the metal in 19 of the 24 that did (RPBE in 4, and rev-vdW-DF2 in 2 if every adsorbate crowds every other), and wrongly in 3 of the 11 that didn't. It was off by 78 K (16%; +58 K) in 18 lowest reported temperatures of growth, against 47 K for guessing, and by 267 K (50%; +255 K) in 8 of decomposition, or 126 K (24%; +37 K) with graphite, against 86 K. Temperatures outside 50 to 650 °C count as those ends, and without graphite 9 of the 15 precursors didn't decompose below 650 °C. Most of the processes that grew the metal burn the ligands of Ru, Rh or Ir, and none confirms the model's growth from a chloride, or of a silicide or an aluminide.", "The model also missed our pass mark on published processes for Co, Cu, Ni, Pt, W and four nitrides, with no silicide or aluminide among them. They were listed beforehand, but the model was then changed after runs on closely related cycles, and a few weren't calculated. In rev-vdW-DF2 it grew the metal in 13 of 15 that did (7 if every adsorbate crowds every other, and 4 in RPBE), though two of those were only a Cu precursor's own decomposition. The count stayed at 13 until more of nitrogen's steps were added, which made it 14, but that came after these results had been seen, so the gain is no test. It grew the metal in just 2 of 12 more that had been set aside as poorer tests. It grew a conducting nitride in 2 of 10 that did, and only from 450 °C. Of 28 that gave an oxide, another nitride or nothing, it wrongly grew the conductor in 11 (4 with that crowding), and nothing in 14. With O₂ or O₃ as the only co-reactant, all 12 processes of Co, Cu, Ni and W really gave oxides, but it gave the metal in 7. It was off by a mean 122 K (23% of the absolute temperature; +89 K with its sign) in 11 lowest reported temperatures of growth, most of all on the nitrides, against 79 K for guessing their median. In 11 temperatures of decomposition, many only bounds and none on Cu or Ni, it was off by 264 K (51%; +264 K), or 135 K (26%; +84 K) with graphite, against 66 K. Those figures count as 650 °C the 2 that didn't grow below that, and the 7 that didn't decompose (1 with graphite).", "Against the tabulated enthalpies of 26 whole reactions of 12 precursors (halides, carbonyls and RuO₄), for each molecule of precursor, the mean absolute error was 1.57 eV (47% of the mean size) in rev-vdW-DF2, 1.59 (47%) in r²SCAN+rVV10, 1.94 (57%) in optB88-vdW and 1.76 (52%) in RPBE. Every one was too far uphill in every method, so the methods' spread doesn't show this error. VASP repeated three of them in all but RPBE, and was a further 0.05 to 0.36 eV uphill (2% to 13% of the error). In rev-vdW-DF2, 93 differences between them of over 0.3 eV (5.1 on average) were 15% off, and 95% had the right sign. So rev-vdW-DF2 missed our pass mark (0.5 eV and 15%). For 3 that burn two precursors' ligands, the mean absolute error was 5.53 eV (8.9% of the mean size) in rev-vdW-DF2, 4.46 (7.1%) in r²SCAN+rVV10, 5.67 (9.1%) in optB88-vdW and 4.88 (7.8%) in RPBE. So rev-vdW-DF2 missed our pass mark (the same).", "Against 15 barriers of small molecules on Ru, Rh, Ir and NiAl, derived from measurements (three are those of functionals that match molecular beams, one of them RPBE), the mean absolute error was 0.41 eV (46% of the mean size) in rev-vdW-DF2, 0.50 (55%) in r²SCAN+rVV10, 0.35 (39%) in optB88-vdW and 0.16 (18%) in RPBE. On average rev-vdW-DF2 put the 7 from the gas 0.56 eV (77%) too low, the 5 splittings on the surface 0.29 eV (31%) too low and the 3 recombinations 0.28 eV (22%) too high. In rev-vdW-DF2, 29 differences between them of over 0.2 eV (0.87 on average) were 58% off, and 86% had the right sign. So rev-vdW-DF2 missed our pass mark (0.2 eV and 25%, with differences under 50% off and 85% right in sign). RPBE met it. Trends between faces are barely tested. No measured case had a halogen, a precursor or a large ligand, or was on Mo or a silicide.", "Against 9 binding energies of H, O and small molecules on Ru, Rh and Ir, derived from measurements, the mean absolute error was 0.33 eV (29% of the mean size) in rev-vdW-DF2, 0.49 (43%) in r²SCAN+rVV10, 0.33 (29%) in optB88-vdW and 0.29 (25%) in RPBE. In rev-vdW-DF2, all of them were too strong. RPBE's error is mostly that of NH₃ and two alkanes, which it binds too weakly or not at all. In rev-vdW-DF2, 7 differences between them of over 0.2 eV (0.61 on average) were 25% off, and 100% had the right sign. So rev-vdW-DF2 missed our pass mark (0.2 eV and 25%, with differences under 50% off and 85% right in sign). Trends between faces are barely tested. No measured case had a halogen, a precursor or a large ligand, or was on Mo or a compound."], "this_network": {"fragments": 78, "steps": {"with a saddle": 111, "with no saddle on their lowest proposed path": 2, "with an estimated top": 1, "dropped, since a fragment of theirs falls apart by itself": 1}, "layers": 16}, "how_steps_are_given": "Each functional's list is the reaction energy and the barrier (electronic, in eV), and log10 of the rate constant per second at 200, 300 and 400 °C. All are for the bare face, and count from reactants that lie apart, so crowding changes them. A rate is the constant times each reactant's coverage, and a landing's is for one site at its dose's pressure. The bonds and the prefactor are rev-vdW-DF2's, and the prefactor goes with the electronic barrier at 300 °C. The lists of fastest steps rank only scissions, chosen transfers and desorption, and not additions or most other reverse steps, which may be faster.", "cycle": {"simulation": "rev-vdW-DF2's at 400 °C", "outcome": "no growth of Ni2Al3, with solid AlN favoured", "route": "A closed route for one unit of film, which doesn't run at any useful rate. It's pieced together from the commonest steps in any of that simulation's cycles, with a preference for taking up a co-reactant and for ordinary by-products.", "net": {"reaction": "2 Ni(iPr-amd)2(g) + 7/2 [AlCl3]2(g) + 13/2 H2(g) → Ni2Al3(s) + 4 Al(iPr-amd)Cl2(g) + 13 HCl(g)", "electronic energy, and free energy at 200, 300 and 400 °C with each gas at 1 bar, in eV": {"rev-vdW-DF2": [4.41, 0.58, -0.2, -0.98], "r²SCAN+rVV10": [5.12, 1.29, 0.51, -0.27], "optB88-vdW": [5.5, 1.68, 0.89, 0.12], "RPBE": [3.2, -0.63, -1.41, -2.19]}, "agreement": "The functionals disagree on the sign at 300 °C, where they differ by up to 2.30 eV, or 306% of its mean size.", "by_other_methods": {"about": "Enthalpy at 298 K, partly from measurement. The gases and the solid's free atoms are in each method, in Gaussians, with rev-vdW-DF2's vibrations. The atoms condense by their elements' measured enthalpies of sublimation (CRC Handbook, 2000), and a compound forms from its elements in rev-vdW-DF2. It has no spin–orbit coupling, whose lowering of a heavy atom would put deposition further downhill. No rate or simulation uses it. Against the tabulated enthalpies of 12 reductions of gaseous halides and oxides by H₂, the mean absolute error was 0.46 eV (20% of the mean size) in ωB97M-V, 0.55 (23%) in ωB97M(2) and 0.35 (15%) in CCSD(T). So ωB97M-V missed our pass mark (0.5 eV and 15%). On the 26 reactions by which the slabs' methods were checked, the mean absolute error was 0.72 eV (21% of the mean size) in ωB97M-V, 0.85 (25%) in ωB97M(2) and 0.32 (9.4%) in CCSD(T). On the 3 that burn ligands, the mean absolute error was 1.68 eV (2.7% of the mean size) in ωB97M-V, 1.68 (2.7%) in ωB97M(2) and 0.32 (2.1%) in CCSD(T) (on the 1 that gave a value). No scored case had Rh or Ir. The double hybrid ωB97M(2) can break down on Ni and Co complexes: it gives 4.0 eV for Ni(CO)4 → Ni + 4 CO, over twice CCSD(T)'s 1.9. No scored case had Co.", "enthalpy_at_25_°C_eV": {"ωB97M-V": 4.67, "ωB97M(2)": 5.09}}}, "doses": [{"dose": "Ni(iPr-amd)2", "sum": "20/9 Ni2Al3(s) + 2 Ni(iPr-amd)2(g) → 8/9 Ni5Al3(s) + 4 Al(iPr-amd)* + 2 Ni*", "steps": [{"step": "Ni(iPr-amd)2(g) → Ni(iPr-amd)2*", "times": "2", "rev-vdW-DF2": [-5.19, 0.0, 3.6, 3.6, 3.6], "r²SCAN+rVV10": [-5.25, 0.0, 3.6, 3.6, 3.6], "optB88-vdW": [-5.4, 0.0, 3.6, 3.6, 3.6], "RPBE": [-2.07, 0.0, 3.6, 3.6, 3.6]}, {"step": "Ni(iPr-amd)2* → Ni(iPr-amd)* + iPr-amd*", "times": "2", "rev-vdW-DF2": [-1.27, 0.58, 7.4, 8.5, 9.3], "r²SCAN+rVV10": [-1.32, 0.67, 6.5, 7.7, 8.6], "optB88-vdW": [-1.24, 0.56, 7.6, 8.7, 9.4], "RPBE": [-1.87, 0.47, 8.6, 9.5, 10.1], "bonds_at_the_saddle": "Ni–N 2.77 Å", "log10_prefactor": 13.6}, {"step": "Ni(iPr-amd)* → Ni* + iPr-amd*", "times": "2", "rev-vdW-DF2": [-0.15, 2.2, 4.1, 5.4], "r²SCAN+rVV10": [-0.02, 1.27, -0.2, 2.1, 3.8], "optB88-vdW": [-0.18, 1.01, 2.6, 4.4, 5.7], "RPBE": [-0.37, 0.9, 3.8, 5.4, 6.5], "bonds_at_the_saddle": "Ni–N 4.30 Å", "log10_prefactor": 13.3}, {"step": "5/9 Ni2Al3(s) → 2/9 Ni5Al3(s) + Al*", "times": "4", "reaction_energy_eV": {"rev-vdW-DF2": 0.64, "r²SCAN+rVV10": 0.77, "optB88-vdW": 0.61, "RPBE": 0.58}}, {"step": "Al* + iPr-amd* → Al(iPr-amd)*", "times": "4", "note": "Its top is the highest of several saddles.", "rev-vdW-DF2": [0.63, 1.46, -2.8, -0.1, 1.8], "r²SCAN+rVV10": [0.72, 1.67, -5.0, -1.9, 0.2], "optB88-vdW": [0.61, 1.49, -3.1, -0.3, 1.6], "RPBE": [1.14, 1.75, -5.8, -2.6, -0.3], "bonds_at_the_saddle": "Al–N 2.50 Å", "log10_prefactor": 12.8}]}, {"dose": "AlCl3", "sum": "55/18 Ni5Al3(s) + 4 Al(iPr-amd)* + 7/2 [AlCl3]2(g) + 2 Ni* → 97/18 Ni2Al3(s) + 4 Al(iPr-amd)Cl2(g) + 13/2 NiCl2*", "steps": [{"step": "[AlCl3]2(g) → 2 AlCl3*", "times": "7/2", "rev-vdW-DF2": [-3.86, 0.0, 4.6, 3.9, 2.5], "r²SCAN+rVV10": [-3.89, 0.0, 4.7, 4.5, 3.7], "optB88-vdW": [-4.0, 0.0, 4.7, 4.1, 2.8], "RPBE": [-2.7, 0.0, 2.6, 1.1, 0.0]}, {"step": "AlCl3* → AlCl2* + Cl*", "times": "7", "rev-vdW-DF2": [0.09, 0.48, 8.0, 8.9, 9.5], "r²SCAN+rVV10": [0.19, 0.53, 7.4, 8.4, 9.1], "optB88-vdW": [0.11, 0.49, 7.8, 8.7, 9.4], "RPBE": [-0.02, 0.45, 8.2, 9.1, 9.7], "bonds_at_the_saddle": "Al–Cl 3.31 Å", "log10_prefactor": 13.1}, {"step": "AlCl2* → AlCl* + Cl*", "times": "7", "rev-vdW-DF2": [-0.5, 0.18, 10.6, 10.9, 11.2], "r²SCAN+rVV10": [-0.6, 0.09, 11.5, 11.7, 11.8], "optB88-vdW": [-0.46, 0.2, 10.4, 10.7, 11.0], "RPBE": [-0.63, 0.2, 10.3, 10.7, 10.9], "bonds_at_the_saddle": "Al–Cl 2.92 Å", "log10_prefactor": 12.5}, {"step": "1/3 Ni5Al3(s) → 5/3 Ni(s) + Al*", "times": "27/10", "reaction_energy_eV": {"rev-vdW-DF2": 1.44, "r²SCAN+rVV10": 1.47, "optB88-vdW": 1.36, "RPBE": 1.35}}, {"step": "AlCl* → Al* + Cl*", "times": "7", "rev-vdW-DF2": [-0.33, 0.41, 8.2, 8.9, 9.4], "r²SCAN+rVV10": [-0.34, 0.52, 6.9, 7.9, 8.6], "optB88-vdW": [-0.32, 0.39, 8.3, 9.0, 9.5], "RPBE": [-0.12, 0.69, 5.1, 6.4, 7.3], "bonds_at_the_saddle": "Al–Cl 3.09 Å", "log10_prefactor": 12.5}, {"step": "Al(iPr-amd)* + Cl* → Al(iPr-amd)Cl*", "times": "4", "rev-vdW-DF2": [-0.22, 4.7, 6.3, 7.4], "r²SCAN+rVV10": [-0.33, 0.76, 5.0, 6.5, 7.6], "optB88-vdW": [-0.26, 0.83, 4.3, 5.9, 7.1], "RPBE": [-0.18, 0.42, 8.6, 9.5, 10.2], "bonds_at_the_saddle": "Al–Cl 3.07 Å", "log10_prefactor": 13.2}, {"step": "Al(iPr-amd)Cl* + Cl* → Al(iPr-amd)Cl2*", "times": "4", "note": "Its lowest proposed path had no saddle. Any further barrier is the height of a pose on that path over the lowest one.", "rev-vdW-DF2": [0.89, 0.89, 3.0, 4.8, 6.0], "r²SCAN+rVV10": [0.9, 0.9, 3.0, 4.7, 6.0], "optB88-vdW": [0.86, 0.86, 3.3, 5.0, 6.2], "RPBE": [1.0, 1.0, 1.9, 3.8, 5.2], "log10_prefactor": 12.6}, {"step": "Al(iPr-amd)Cl2* → Al(iPr-amd)Cl2(g)", "times": "4", "rev-vdW-DF2": [1.73, 1.73, 2.9, 6.0, 8.2], "r²SCAN+rVV10": [1.82, 1.82, 1.9, 5.2, 7.5], "optB88-vdW": [1.9, 1.9, 1.0, 4.5, 6.9], "RPBE": [-0.53, 0.0, 13.0, 13.1, 13.1], "log10_prefactor": 21.2}, {"step": "2/9 Ni5Al3(s) + Al* → 5/9 Ni2Al3(s)", "times": "97/10", "reaction_energy_eV": {"rev-vdW-DF2": -0.64, "r²SCAN+rVV10": -0.77, "optB88-vdW": -0.61, "RPBE": -0.58}}, {"step": "Ni(s) → Ni*", "times": "9/2", "reaction_energy_eV": {"rev-vdW-DF2": -0.06, "r²SCAN+rVV10": 0.2, "optB88-vdW": -0.13, "RPBE": -0.2}}, {"step": "Ni* + Cl* → NiCl*", "times": "13/2", "rev-vdW-DF2": [-0.13, 0.2, 10.4, 10.8, 11.0], "r²SCAN+rVV10": [-0.29, 0.17, 10.7, 11.0, 11.3], "optB88-vdW": [-0.11, 0.21, 10.3, 10.7, 11.0], "RPBE": [-0.12, 0.23, 10.1, 10.5, 10.8], "bonds_at_the_saddle": "Ni–Cl 3.02 Å", "log10_prefactor": 12.5}, {"step": "NiCl* + Cl* → NiCl2*", "times": "13/2", "rev-vdW-DF2": [0.26, 0.37, 8.6, 9.3, 9.8], "r²SCAN+rVV10": [0.16, 0.36, 8.7, 9.4, 9.9], "optB88-vdW": [0.26, 0.36, 8.8, 9.4, 9.9], "RPBE": [0.29, 0.41, 8.3, 9.0, 9.6], "bonds_at_the_saddle": "Ni–Cl 2.96 Å", "log10_prefactor": 12.6}]}, {"dose": "H2", "sum": "13/6 Ni2Al3(s) + 13/2 NiCl2* + 13/2 H2(g) → 13/6 Ni5Al3(s) + 13 HCl(g)", "steps": [{"step": "NiCl2* → NiCl* + Cl*", "times": "13/2", "rev-vdW-DF2": [-0.26, 0.12, 11.2, 11.5, 11.6], "r²SCAN+rVV10": [-0.16, 0.2, 10.4, 10.8, 11.0], "optB88-vdW": [-0.26, 0.1, 11.4, 11.6, 11.7], "RPBE": [-0.29, 0.12, 11.3, 11.5, 11.6], "bonds_at_the_saddle": "Ni–Cl 2.96 Å", "log10_prefactor": 12.5}, {"step": "H2(g) → H2*", "times": "13/2", "rev-vdW-DF2": [-0.05, 0.0, 5.8, 5.7, 5.7], "r²SCAN+rVV10": [-0.05, 0.0, 5.8, 5.7, 5.7], "optB88-vdW": [-0.06, 0.0, 5.8, 5.7, 5.7], "RPBE": [0.01, 0.01, 5.8, 5.7, 5.7]}, {"step": "NiCl* → Ni* + Cl*", "times": "13/2", "rev-vdW-DF2": [0.13, 0.33, 9.1, 9.7, 10.1], "r²SCAN+rVV10": [0.29, 0.45, 7.8, 8.6, 9.2], "optB88-vdW": [0.11, 0.31, 9.3, 9.8, 10.3], "RPBE": [0.12, 0.35, 8.9, 9.5, 10.0], "bonds_at_the_saddle": "Ni–Cl 3.02 Å", "log10_prefactor": 12.6}, {"step": "H2* → 2 H*", "times": "13/2", "rev-vdW-DF2": [-0.8, 0.24, 8.2, 8.4, 8.6], "r²SCAN+rVV10": [-0.92, 0.27, 7.9, 8.2, 8.4], "optB88-vdW": [-0.87, 0.26, 8.0, 8.3, 8.5], "RPBE": [-0.73, 0.32, 7.3, 7.7, 8.0], "bonds_at_the_saddle": "H–H 0.92 Å", "log10_prefactor": 10.6}, {"step": "Cl* + H* → HCl*", "times": "13", "rev-vdW-DF2": [2.22, 2.23, -10.2, -6.1, -3.1], "r²SCAN+rVV10": [2.38, 2.39, -11.8, -7.4, -4.3], "optB88-vdW": [2.33, 2.34, -11.3, -7.0, -3.9], "RPBE": [2.14, 2.19, -9.7, -5.6, -2.8], "bonds_at_the_saddle": "Cl–H 1.39 Å", "log10_prefactor": 13.6}, {"step": "HCl* → HCl(g)", "times": "13", "rev-vdW-DF2": [0.28, 0.28, 11.2, 11.6, 11.8], "r²SCAN+rVV10": [0.29, 0.29, 11.0, 11.5, 11.7], "optB88-vdW": [0.29, 0.29, 11.0, 11.5, 11.7], "RPBE": [0.01, 0.01, 13.0, 13.1, 13.1], "log10_prefactor": 14.0}, {"step": "Ni* → Ni(s)", "times": "13/2", "reaction_energy_eV": {"rev-vdW-DF2": 0.06, "r²SCAN+rVV10": -0.2, "optB88-vdW": 0.13, "RPBE": 0.2}}, {"step": "5/9 Ni2Al3(s) → 2/9 Ni5Al3(s) + Al*", "times": "39/10", "values": "as above"}, {"step": "5/3 Ni(s) + Al* → 1/3 Ni5Al3(s)", "times": "39/10", "reaction_energy_eV": {"rev-vdW-DF2": -1.44, "r²SCAN+rVV10": -1.47, "optB88-vdW": -1.36, "RPBE": -1.35}}]}]}, "competing_reactions": {"fastest_steps_of_each_reactant_and_ligand": {"Ni(iPr-amd)2*": [{"step": "Ni(iPr-amd)2* → Ni(iPr-amd)* + iPr-amd*", "values": "as above"}, {"step": "Ni(iPr-amd)2* → Ni(CH3CH(CH3)NC(CH3)NC(CH3)CH3)(iPr-amd)* + H*", "rev-vdW-DF2": [-0.07, 1.53, -1.4, 1.2, 3.0], "r²SCAN+rVV10": [-0.11, 1.63, -2.5, 0.3, 2.2], "optB88-vdW": [-0.14, 1.53, -1.4, 1.1, 3.0], "RPBE": [-0.1, 1.53, -1.4, 1.2, 3.0], "bonds_at_the_saddle": "C–H 1.99 Å", "log10_prefactor": 14.6}, {"step": "Ni(iPr-amd)2* + H* → Ni(iPr-amd)* + HiPr-amd*", "rev-vdW-DF2": [-0.66, 1.76, -4.6, -1.4, 0.8], "r²SCAN+rVV10": [-0.71, 1.87, -5.8, -2.4, 0.0], "optB88-vdW": [-0.56, 1.85, -5.6, -2.2, 0.2], "RPBE": [-0.92, 1.63, -3.2, -0.2, 1.8], "bonds_at_the_saddle": "Ni–N 2.94 Å, N–H 1.52 Å", "log10_prefactor": 14.1}, {"step": "Ni(iPr-amd)2* → Ni(iPr-amd)2(g)", "rev-vdW-DF2": [5.19, 5.19, -32.3, -22.7, -16.0], "r²SCAN+rVV10": [5.25, 5.25, -32.9, -23.2, -16.4], "optB88-vdW": [5.4, 5.4, -34.5, -24.5, -17.6], "RPBE": [2.07, 2.07, 0.9, 4.7, 7.3], "log10_prefactor": 22.9}], "AlCl3*": [{"step": "AlCl3* → AlCl2* + Cl*", "values": "as above"}, {"step": "AlCl3* → AlCl3(g)", "rev-vdW-DF2": [2.56, 2.56, -10.1, -5.6, -2.4], "r²SCAN+rVV10": [2.66, 2.66, -11.2, -6.4, -3.1], "optB88-vdW": [2.65, 2.65, -11.0, -6.3, -3.0], "RPBE": [1.81, 1.81, -2.1, 1.0, 3.2], "log10_prefactor": 17.0}], "H2*": [{"step": "H2* → H2(g)", "rev-vdW-DF2": [0.05, 0.05, 11.5, 11.4, 11.3], "r²SCAN+rVV10": [0.05, 0.05, 11.5, 11.4, 11.3], "optB88-vdW": [0.06, 0.06, 11.3, 11.3, 11.2], "RPBE": [-0.01, 0.0, 12.1, 11.9, 11.8], "log10_prefactor": 11.8}, {"step": "H2* → 2 H*", "values": "as above"}], "iPr-amd*": [{"step": "iPr-amd* → CH3CH(CH3)NCCH3* + CH3CH(CH3)N*", "rev-vdW-DF2": [-0.87, 0.56, 7.3, 8.2, 8.8], "r²SCAN+rVV10": [-0.97, 0.57, 7.2, 8.1, 8.7], "optB88-vdW": [-0.95, 0.48, 8.2, 8.9, 9.4], "RPBE": [-0.47, 0.93, 3.4, 5.0, 6.1], "bonds_at_the_saddle": "C–N 2.02 Å", "log10_prefactor": 13.1}, {"step": "iPr-amd* → CH3CH(CH3)NC(CH3)NC(CH3)CH3* + H*", "rev-vdW-DF2": [-0.14, 1.07, 2.4, 4.0, 5.1], "r²SCAN+rVV10": [-0.11, 1.09, 2.1, 3.8, 4.9], "optB88-vdW": [-0.19, 1.06, 2.5, 4.1, 5.2], "RPBE": [0.08, 1.61, -3.4, -0.8, 1.1], "bonds_at_the_saddle": "C–H 1.65 Å", "log10_prefactor": 13.4}]}, "the_precursor_alone": {"about": "One dose and purge of the precursor on the clean face at 400 °C, in rev-vdW-DF2's simulation.", "gases_given_off_less_taken_up_per_nm2": {"H2(g)": 7.9, "CH3CH(CH3)NCHCH3(g)": 3.3, "Ni(iPr-amd)2(g)": -2.1, "CH3CCH(g)": 1.1, "C2H2(g)": 0.5, "CH3CH(CH3)NC(CH3)NC(CH3)CH3(g)": 0.012}, "left_on_each_nm2": {"N*": 4.2, "CH2CC*": 2.9, "Al(iPr-amd)*": 0.49, "CH*": 0.078, "C2*": 0.066, "C*": 0.051}, "one_of_its_routes": "Ni2Al3(s) + Ni(iPr-amd)2(g) → 3 NiAl(s) + 2 CH3CH(CH3)NCHCH3(g) + 2 CH3CCH(g) + 2 H2(g) + 2 N*", "steps": [{"step": "Ni(iPr-amd)2(g) → Ni(iPr-amd)2*", "values": "as above"}, {"step": "Ni(iPr-amd)2* → Ni(iPr-amd)* + iPr-amd*", "values": "as above"}, {"step": "Ni(iPr-amd)* → Ni* + iPr-amd*", "values": "as above"}, {"step": "iPr-amd* → CH3CH(CH3)NCCH3* + CH3CH(CH3)N*", "times": "2", "values": "as above"}, {"step": "CH3CH(CH3)N* → CH3C(CH3)N* + H*", "times": "2", "rev-vdW-DF2": [0.11, 0.64, 7.5, 8.4, 9.1], "r²SCAN+rVV10": [0.1, 0.74, 6.4, 7.6, 8.4], "optB88-vdW": [0.08, 0.63, 7.6, 8.6, 9.2], "RPBE": [0.19, 0.56, 8.3, 9.1, 9.7], "bonds_at_the_saddle": "C–H 1.60 Å", "log10_prefactor": 14.1}, {"step": "CH3C(CH3)N* → CH3CCH3* + N*", "times": "2", "rev-vdW-DF2": [-0.82, 0.85, 5.6, 7.1, 8.1], "r²SCAN+rVV10": [-0.92, 0.75, 6.6, 7.9, 8.9], "optB88-vdW": [-0.91, 0.75, 6.5, 7.9, 8.8], "RPBE": [-0.93, 0.75, 6.6, 7.9, 8.9], "bonds_at_the_saddle": "C–N 2.47 Å", "log10_prefactor": 14.5}, {"step": "CH3CCH3* → CH3CCH2* + H*", "times": "2", "rev-vdW-DF2": [0.09, 1.07, 3.1, 4.9, 6.1], "r²SCAN+rVV10": [-0.04, 1.1, 2.8, 4.6, 5.9], "optB88-vdW": [0.06, 1.06, 3.2, 5.0, 6.2], "RPBE": [0.32, 1.17, 2.1, 4.0, 5.4], "bonds_at_the_saddle": "C–H 1.75 Å", "log10_prefactor": 14.3}, {"step": "CH3CCH2* → CH3CCH* + H*", "times": "2", "rev-vdW-DF2": [-0.38, 0.55, 8.3, 9.1, 9.8], "r²SCAN+rVV10": [-0.32, 0.6, 7.8, 8.8, 9.5], "optB88-vdW": [-0.46, 0.53, 8.5, 9.3, 9.9], "RPBE": [-0.36, 0.57, 8.1, 9.0, 9.7], "bonds_at_the_saddle": "C–H 1.75 Å", "log10_prefactor": 14.0}, {"step": "CH3CH(CH3)NCCH3* + H* → CH3CH(CH3)NCHCH3*", "times": "2", "rev-vdW-DF2": [-0.04, 0.47, 8.5, 9.4, 10.0], "r²SCAN+rVV10": [0.04, 0.56, 7.6, 8.6, 9.4], "optB88-vdW": [0.01, 0.51, 8.0, 9.0, 9.7], "RPBE": [-0.26, 0.21, 11.3, 11.7, 12.0], "bonds_at_the_saddle": "C–H 1.56 Å", "log10_prefactor": 13.5}, {"step": "CH3CH(CH3)NCHCH3* → CH3CH(CH3)NCHCH3(g)", "times": "2", "rev-vdW-DF2": [2.25, 2.25, -4.5, -0.5, 2.3], "r²SCAN+rVV10": [2.36, 2.36, -5.7, -1.4, 1.5], "optB88-vdW": [2.36, 2.36, -5.7, -1.5, 1.5], "RPBE": [1.06, 1.06, 8.1, 10.0, 11.2], "log10_prefactor": 19.3}, {"step": "CH3CCH* → CH3CCH(g)", "times": "2", "rev-vdW-DF2": [2.66, 2.66, -10.2, -5.4, -2.0], "r²SCAN+rVV10": [2.8, 2.8, -11.7, -6.6, -3.0], "optB88-vdW": [2.72, 2.72, -10.8, -5.9, -2.4], "RPBE": [1.87, 1.87, -1.8, 1.6, 3.9], "log10_prefactor": 18.0}, {"step": "2 H* → H2*", "times": "2", "rev-vdW-DF2": [0.8, 2.4, 4.2, 5.6], "r²SCAN+rVV10": [0.92, 1.19, 0.9, 3.0, 4.5], "optB88-vdW": [0.87, 1.13, 1.5, 3.5, 5.0], "RPBE": [0.73, 2.3, 4.2, 5.6], "bonds_at_the_saddle": "H–H 0.92 Å", "log10_prefactor": 13.4}, {"step": "H2* → H2(g)", "times": "2", "values": "as above"}, {"step": "Ni* → Ni(s)", "values": "as above"}, {"step": "Ni2Al3(s) → 2 NiAl(s) + Al*", "reaction_energy_eV": {"rev-vdW-DF2": 0.41, "r²SCAN+rVV10": 0.47, "optB88-vdW": 0.44, "RPBE": 0.33}}, {"step": "1/3 Ni(s) + Al* → 1/3 NiAl3(s)", "times": "3", "reaction_energy_eV": {"rev-vdW-DF2": -0.47, "r²SCAN+rVV10": -0.54, "optB88-vdW": -0.41, "RPBE": -0.43}}, {"step": "1/2 NiAl3(s) → 1/2 NiAl(s) + Al*", "times": "2", "reaction_energy_eV": {"rev-vdW-DF2": 0.09, "r²SCAN+rVV10": 0.14, "optB88-vdW": 0.04, "RPBE": 0.05}}]}, "by_thermodynamics": {"about": "Each reactant's most favourable overall reaction by itself or with the film, whatever its rate, among the calculated solids and this network's gases, by rev-vdW-DF2's free energy at 300 °C.", "Ni(iPr-amd)2": {"reaction": "5 Ni2Al3(s) + Ni(iPr-amd)2(g) → 11 NiAl(s) + 4 AlN(s) + 15/2 C(s) + 17/2 CH4(g)", "electronic energy, and free energy at 200, 300 and 400 °C with each gas at 1 bar, in eV": {"rev-vdW-DF2": [-15.51, -20.81, -21.74, -22.65], "r²SCAN+rVV10": [-16.55, -21.85, -22.79, -23.7], "optB88-vdW": [-15.92, -21.22, -22.16, -23.06], "RPBE": [-14.46, -19.77, -20.7, -21.61]}, "agreement": "The functionals agree on the sign at 300 °C, where they differ by up to 2.09 eV, or 10% of its mean size."}, "AlCl3": {"reaction": "AlCl3(g) → 1/2 [AlCl3]2(g)", "electronic energy, and free energy at 200, 300 and 400 °C with each gas at 1 bar, in eV": {"rev-vdW-DF2": [-0.63, -0.22, -0.14, -0.06], "r²SCAN+rVV10": [-0.72, -0.3, -0.23, -0.15], "optB88-vdW": [-0.65, -0.24, -0.16, -0.08], "RPBE": [-0.46, -0.05, 0.03, 0.11]}, "agreement": "The functionals disagree on the sign at 300 °C, where they differ by up to 0.26 eV, or 186% of its mean size."}, "H2": "none"}, "decomposition_in_the_gas": {"method": "Single points in Gaussian bases in our DFT code, on PBE0-D3(BJ) structures, for the single steps that a search with the learned potential OrbMol-v2 found likeliest. Saddles have transition-state theory's rates, and bonds that break without one a ceiling, from rejoining at every collision. The rates are for 10 Pa of the vapour in 100 Pa of N2, and are forward ones alone, so less is lost where the products rejoin. Surfaces, chains and routes of several steps aren't counted, and can be far faster. Against 5 measured rates of silanes' and aluminium alkyls' eliminations at high pressure, the rates were off by a mean factor of 18.1 in ωB97M-V, 19.8 in PBE0-D3(BJ) and 86.0 in r²SCAN-D4. As free-energy barriers, in ωB97M-V, 8 differences between them of over 0.2 eV (0.68 on average) were 29% off, and 100% had the right sign. So ωB97M-V missed our pass mark (tenfold, with differences under 50% off and 85% right in sign). No transition metal's rate was checked, nor the slowing at low pressure. These rates aren't in the simulation.", "Ni(iPr-amd)2": {"no_result": "It isn't given here."}, "AlCl3": {"fastest_at_400_°C": "AlCl3 → AlCl2 + Cl", "log10 of a ceiling on the calculated channels' forward rate per second at 200, 300 and 400 °C": {"ωB97M-V": [-40.4, -30.4, -24.0], "PBE0-D3(BJ)": [-38.6, -28.8, -22.6], "r²SCAN-D4": [-38.8, -29.1, -22.9], "ωB97M(2)": [-39.3, -29.6, -23.4], "CCSD(T)": [-39.3, -29.6, -23.4]}, "notes_on_the_results": {"doubts": ["The splitting of Al2Cl6 isn't counted as decomposition. In ωB97M-V, 0.134% of the formula units in 10 Pa are single AlCl3 at 100 °C, and 99.8% at 400 °C. The total lacks their reactions with each other, and the oligomers' own channels."]}}, "H2": {"fastest_at_400_°C": "H2 → 2 H", "log10 of a ceiling on the calculated channels' forward rate per second at 200, 300 and 400 °C": {"ωB97M-V": [-39.8, -31.6, -25.8], "PBE0-D3(BJ)": [-38.0, -30.1, -24.5], "r²SCAN-D4": [-39.4, -31.3, -25.6], "ωB97M(2)": [-39.8, -31.6, -25.8], "CCSD(T)": [-40.2, -31.9, -26.1]}}}}, "simulated_growth": {"about": "Simulated every 25 °C. Growth is the metal's atoms a nm² in the last cycle, and counts from 0.15. It's unlimited, as in chemical vapour deposition, if it's over 30 or if a dose of the precursor by itself still deposits over a quarter as much after 200 to 1,900 s of it, on the shared steps, which lack any traps or routes that this cycle's add. That deposit may then still be changing, by tenfold or more. What one reactant deposits otherwise is named at about that share, and etching is a net loss of the metal. Such rates assume an endless supply of gas. Self-limited growth needn't be saturated, since the cycle may clear the residues that stop a reactant by itself. A window is where growth is self-limited, the metal's share of the deposit is within 9 at.% of the film's, the precursor doesn't go on depositing with its residues, and no foreign solid is named. One is named only if it's favoured at the end of every dose (in unlimited growth, of the precursor's), among the elements and the incomplete set of compounds, nearly all binary, that were calculated. The face also has to hold over one atom a nm² of each of its foreign elements, even if only in whole ligands, so a solid may be favoured within a window too. Of several, the one that gains most for each of its atoms is named, though another may be more stable. All four functionals put every checked deposition from a halide, a carbonyl or RuO4 too far uphill, by about half of its enthalpy's mean size, so a lack of growth, or etching, may be false even where they agree.", "doubt": "As the precursor lands, a ligand already lets go of much of its hold on the metal, so its binding includes that, and its first barriers aren't those of the whole molecule. Whether a search finds such a form is partly chance, and can make similar precursors' binding differ by over 2 eV. The precursor's carbon has no sink in the model's main runs, so any that stays shuts the face, and limits the growth by assumption. A lack of deposition by the precursor alone, or a window's upper end, is therefore no sign that it's stable. In the other limit, if its carbon can also become graphite with no barrier, which may be too easy, the precursor alone still stops up to 650 °C in rev-vdW-DF2. Other residues, or fragments that don't reach bare C, can still shut the face, so that is no sign of stability either. Near or below the simulated amounts of N*, DFT's layers rebuild the face or react, so their saturation is unsure, and a real face may go on reacting.", "rev-vdW-DF2": {"outcomes": {"50 to 600 °C": "no growth of Ni2Al3, with solid AlN favoured", "625 °C": "no growth of Ni2Al3", "650 °C": "etching"}, "°C": [100, 150, 200, 250, 300, 350, 400], "Ni in a cycle": [0, 0, 0, 0, 0, -0.0082, -0.018], "Al in a cycle": [0, 0, 0, 0, 0, -0.015, -0.029], "Ni from the precursor alone, with no sink for its carbon": [0, 0, 0, 0, 0.0052, 0.0091, 0.0053], "Ni from the precursor alone, if its residues can form solids, and its carbon graphite, with no barrier": [0, 0, 0, 0, 0.0071, 0.024, 0], "still_changing_in_the_last_cycle": "375 to 450 °C", "C left in broken ligands by its first dose": [8.8, 13, 9.3, 9.1, 8.9, 9.1, 9.0], "at_400_°C_where_the_cycles_give_no_growth": {"left_on_each_nm2": {"N*": 11, "Ni*": 5.2, "NiCl2*": 3.1, "NiCl*": 0.45}}}, "r²SCAN+rVV10": {"outcomes": {"50 to 650 °C": "no growth of Ni2Al3, with solid AlN favoured"}, "°C": [100, 150, 200, 250, 300, 350, 400], "Ni in a cycle": [0.0076, 0, 0, 0, 0, 0, 0], "Al in a cycle": [0, 0, 0, 0, 0, 0, 0], "Ni from the precursor alone, with no sink for its carbon": [0, 0.013, 0, 0, 0, 0, 0], "Ni from the precursor alone, if its residues can form solids, and its carbon graphite, with no barrier": [0, 0.013, 0, 0, 0, 0, 0], "still_changing_in_the_last_cycle": "350, 425 to 450 and 600 °C", "where_the_film_loses_almost_only_Al,_which_can't_last": "575 °C", "C left in broken ligands by its first dose": [0.58, 2.0, 8.5, 10, 9.3, 8.3, 7.2], "at_400_°C_where_the_cycles_give_no_growth": {"left_on_each_nm2": {"N*": 6.8, "Cl*": 2.1, "NiCl2*": 1.9, "CH*": 0.94}}}, "optB88-vdW": {"outcomes": {"50 to 300 °C": "no growth of Ni2Al3, with solid AlN favoured", "325 °C": "no growth of Ni2Al3, with solid C favoured", "350 to 550 °C": "no growth of Ni2Al3, with solid AlN favoured", "575 to 600 °C": "no growth of Ni2Al3", "625 to 650 °C": "etching"}, "°C": [100, 150, 200, 250, 300, 350, 400], "Ni in a cycle": [0, 0, 0, 0, -0.0084, -0.018, -0.017], "Al in a cycle": [0, 0, 0, 0, -0.014, -0.032, -0.059], "Ni from the precursor alone, with no sink for its carbon": [0, 0, 0, 0, 0, 0.0093, 0.011], "Ni from the precursor alone, if its residues can form solids, and its carbon graphite, with no barrier": [0, 0, 0, 0, 0.0083, 0.0089, 0], "still_changing_in_the_last_cycle": "300 to 375 and 425 °C", "where_the_film_loses_almost_only_Al,_which_can't_last": "525 °C", "C left in broken ligands by its first dose": [12, 10, 9.2, 9.3, 9.0, 9.0, 9.1], "at_400_°C_where_the_cycles_give_no_growth": {"left_on_each_nm2": {"N*": 11, "Ni*": 9.5, "NiCl2*": 3.1, "NiCl*": 0.55}}}, "RPBE": {"outcomes": {"50 to 325 °C": "no growth of Ni2Al3, with solid AlN favoured", "350 to 375 °C": "no growth of Ni2Al3, with solid C favoured", "400 to 500 °C": "no growth of Ni2Al3", "525 to 575 °C": "etching", "600 to 650 °C": "etching; a dose converts or removes nearly all of the main solid within reach, so the amounts may depend on that assumed depth"}, "°C": [100, 150, 200, 250, 300, 350, 400], "Ni in a cycle": [0.005, 0, 0, -0.015, -0.015, -0.039, 0], "Al in a cycle": [0, -0.0068, 0, -0.022, -0.023, -0.065, -0.026], "Ni from the precursor alone, with no sink for its carbon": [0, 0, 0, 0, 0, 0, 0], "Ni from the precursor alone, if its residues can form solids, and its carbon graphite, with no barrier": [0, 0, 0, 0, 0, 0, 0], "still_changing_in_the_last_cycle": "250 to 300, 350 to 375 and 425 °C", "where_the_film_loses_almost_only_Al,_which_can't_last": "400 °C", "C left in broken ligands by its first dose": [6.5, 6.1, 5.3, 4.6, 3.0, 1.7, 1.2], "at_400_°C_where_the_cycles_give_no_growth": {"left_on_each_nm2": {"Ni*": 12, "NiCl2*": 3.4, "N*": 3.0, "CH*": 1.1}, "most_limiting_step": "None was confirmed. Making Al* + Cl* → AlCl* ten times faster both ways raises the growth a few cycles later from -2.9e-05 to 0.0026, the most of 29 tried that pile up no residue, but that gain fades. Over the last 20 of 200 more cycles the mean growth is -0.00045 with that haste, and -0.0003 without. No other step was followed so long."}}, "rev-vdW-DF2, if every adsorbate crowds every other": {"50 to 575 °C": "no growth of Ni2Al3, with solid AlN favoured", "600 °C": "no growth of Ni2Al3", "625 to 650 °C": "etching"}, "rev-vdW-DF2, if a metal atom can join or leave the film with one halogen, as at a kink": {"50 to 600 °C": "no growth of Ni2Al3, with solid AlN favoured", "625 °C": "no growth of Ni2Al3", "650 °C": "etching"}}, "one_simulated_cycle": {"about": "Cycle 100 of rev-vdW-DF2's simulation at 400 °C, on each nm². Only the largest amounts are given.", "doses": [{"dose": "Ni(iPr-amd)2", "gases_given_off_less_taken_up": {"AlCl3(g)": 0.0054}, "left_after_its_purge": {"N*": 11, "Ni*": 5.2, "NiCl2*": 3.1, "NiCl*": 0.47, "Cl*": 0.18}, "change_in_solids": {}}, {"dose": "AlCl3", "gases_given_off_less_taken_up": {"AlCl(g)": 0.047, "AlCl3(g)": -0.043}, "left_after_its_purge": {"N*": 11, "Ni*": 5.2, "NiCl2*": 3.2, "NiCl*": 0.35, "Cl*": 0.17}, "change_in_solids": {}}, {"dose": "H2", "gases_given_off_less_taken_up": {"AlCl3(g)": 0.022, "HCl(g)": 0.0061}, "left_after_its_purge": {"N*": 11, "Ni*": 5.2, "NiCl2*": 3.1, "NiCl*": 0.45, "Cl*": 0.18}, "change_in_solids": {}}], "atoms_still_piling_up_in_each_cycle": {"Ni": 0.018}}, "simulated_window_up_to_400_°C": {"rev-vdW-DF2": "none", "r²SCAN+rVV10": "none", "optB88-vdW": "none", "RPBE": "none", "agreement": "No functional has one.", "rev-vdW-DF2, if every adsorbate crowds every other": "none", "rev-vdW-DF2, if a metal atom can join or leave the film with one halogen, as at a kink": "none"}}